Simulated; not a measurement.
{"material": "Ru on N-terminated diamond(001)", "family": "contacts to diamond", "design": {"semiconductor": "diamond", "face": "(001)", "contact": "Ru", "termination": "N"}, "name": "Ru on N-terminated diamond(001)", "semiconductor": "diamond", "semiconductor_face": "(001)", "contact": "Ru", "contact_structure": "hcp", "contact_space_group": "P6_3/mmc", "spin": "none, so any magnetic order is left out", "terminating_element": "N", "segregated_element": null, "method": "Periodic cells of alternating semiconductor and contact, each with two interfaces and its own orientation of the contact, which takes the strain. The learned potential PET-MAD chose each cell's endings and arrangement. Our DFT code then relaxed all but the semiconductor's middle in r²SCAN (PAW, 480 eV). A barrier joins r²SCAN's Fermi level to the bulk's HSE06 band edges through the electrostatic potential in that middle, with spin–orbit coupling in the valence edge. It and the interface energy are means of the cell's two interfaces. The interface energy is against the bulk semiconductor and the strained contact, whose strain energy is the learned potential's, at the chemical potentials given, which are in the middle of any range that is left free, and against the pure element for any added atoms. That with no reservoir has each cell at the potentials that favour it least, of those that the two crystals allow. A relaxation has settled once its forces are under 0.12 eV/Å and the next step promises under 0.03 eV, or once they are under 0.35 eV/Å and two steps have gained under 0.03 eV.", "check_against_measurements": {"summary": "This method failed its comparison with measurements on such contacts. Against published hole barriers of 38 contacts on bare or terminated diamond, it was 0.62 eV off (root mean square), and 0.31 eV too high on average. The difference between two contacts or terminations was 0.66 eV off, which ties with the 0.67 eV of predicting none. Compounds and interface energies are unchecked. That comparison came before terminated faces were made to keep their order, and a rerun of most of those cases was no better. The calculated gap is 5.30 eV, against a measured 5.47 (as quoted by Baumann and Nemanich, Journal of Applied Physics 83, 2072, 1998). So these values are this method's, and aren't known to be a real contact's.", "properties": {}}, "notes": ["every interface is clean and at 0 K; the search lets the outer 3 to 4 Å of each crystal mix, which for a reactive metal can take up most or all of the contact, as that may be only 11 Å thick", "the search is short and can miss the lowest arrangement, and the barriers have no image lowering or band bending", "the k-mesh is shifted to leave out the zone's centre, so states at a band's very edge aren't sampled; a negative barrier means that the Fermi level lies in the band, and its size is rough", "VASP supplied the band edges' small steps from the k-mesh to the true extrema, and the spin–orbit shift", "each face has one terminating atom for each of its outer atoms, and the search favoured arrangements that keep that layer on it under the contact"], "electron_barrier_eV": 2.83, "hole_barrier_eV": 2.47, "hse06_band_gap_eV": 5.3, "interface_energy_J_per_m2": 3.98, "interface_energy_with_no_reservoir_J_per_m2": 3.98, "values_are": "means over the cells", "cells_without_a_result": 0, "barrier_standard_error_eV": 0.12, "barrier_standard_error_is": "from the 0.17 eV by which such a contact's cells usually scatter", "chemical_potentials_against_the_elements_eV": {"C": 0.0, "Ru": 0.0}, "cells": [{"contact_face": "(10-11)", "contact_strains_percent": [1.0, -4.5], "area_angstrom2": 38.0, "formula": "C108N12Ru42", "electron_barrier_eV": 2.85, "hole_barrier_eV": 2.45, "interface_energy_J_per_m2": 3.96, "k_mesh": [6, 4, 1], "largest_force_eV_per_angstrom": 0.229, "relaxation_settled": true, "thickest_mixed_layer_angstrom": 0.0, "contact_atoms": 42, "contact_atoms_over_3.6_angstrom_from_the_semiconductors": 30, "structure_from_the_learned_potential": {"lattice_angstrom": [[-5.035, 0.0, 0.0], [-2.518, -7.553, 0.0], [-0.018, 1.583, 32.934]], "species": ["Ru", "Ru", "Ru", "Ru", "Ru", "Ru", "Ru", "Ru", "Ru", "Ru", "Ru", "Ru", "N", "N", "N", "N", "N", "N", "C", "C", "C", "C", "C", "C", "C", "C", "C", "C", "C", "C", "C", "C", "C", "C", "C", "C", "C", "C", "C", "C", "C", "C", "C", "C", "C", "C", "C", "C", "C", "C", "C", "C", "C", "C", "C", "C", "C", "C", "C", "C", "C", "C", "C", "C", "C", "C", "C", "C", "C", "C", "C", "C", "C", "C", "C", "C", "C", "C", "C", "C", "C", "C", "C", "C", "C", "C", "C", "C", "C", "C", "C", "C", "C", "C", "C", "C", "C", "C", "C", "C", "C", "C", "C", "C", "C", "C", "C", "C", "C", "C", "C", "C", "C", "C", "C", "C", "C", "C", "C", "C", "C", "C", "C", "C", "C", "C", "N", "N", "N", "N", "N", "N", "Ru", "Ru", "Ru", "Ru", "Ru", "Ru", "Ru", "Ru", "Ru", "Ru", "Ru", "Ru", "Ru", "Ru", "Ru", "Ru", "Ru", "Ru", "Ru", "Ru", "Ru", "Ru", "Ru", "Ru", "Ru", "Ru", "Ru", "Ru", "Ru", "Ru"], "cartesian_positions_angstrom": [[-1.871, -3.059, -12.936], [-2.658, -0.532, -12.917], [-6.085, -5.544, -12.831], [-4.432, -2.424, -12.667], [-2.66, -7.479, -12.667], [-3.6, -4.979, -12.467], [-1.25, -1.375, -10.802], [-3.788, -1.109, -10.658], [-5.054, -3.757, -10.48], [-4.998, -6.469, -10.466], [-2.558, -3.607, -10.442], [-2.502, -6.296, -10.431], [-1.274, -3.766, -8.88], [-3.808, -3.757, -8.873], [-3.763, -6.307, -8.866], [-6.278, -6.31, -8.871], [-1.265, -1.272, -8.801], [-3.78, -1.25, -8.75], [-6.29, -5.037, -8.039], [-3.787, -5.03, -8.027], [-1.259, -0.027, -8.009], [-1.257, -2.504, -8.01], [-3.788, -2.504, -7.987], [-3.765, -0.008, -7.985], [-2.52, -5.047, -7.135], [-5.039, -5.028, -7.13], [-2.518, -2.534, -7.108], [-5.03, -7.55, -7.096], [-5.034, 0.011, -7.107], [-5.042, -2.521, -7.1], [-2.516, -3.79, -6.234], [-2.516, -1.269, -6.225], [-2.523, -6.295, -6.221], [-5.042, -3.777, -6.222], [-5.033, -6.287, -6.225], [-5.038, -1.254, -6.221], [-3.779, -6.291, -5.33], [-3.778, -3.786, -5.34], [-1.263, -3.78, -5.333], [-3.775, -1.261, -5.335], [-1.26, -1.259, -5.334], [-6.294, -6.29, -5.338], [-1.258, -2.515, -4.447], [-3.777, -7.555, -4.443], [-6.294, -5.038, -4.444], [-3.776, 0.003, -4.448], [-3.778, -5.036, -4.445], [-3.777, -2.525, -4.45], [-5.036, -5.036, -3.561], [-5.036, -2.518, -3.561], [-2.518, -5.036, -3.561], [-2.518, -2.518, -3.561], [-2.518, 0.0, -3.561], [0.0, 0.0, -3.561], [-5.036, -3.777, -2.67], [-5.036, -1.259, -2.67], [-2.518, -3.777, -2.67], [-2.518, -1.259, -2.67], [-5.036, -6.294, -2.67], [-2.518, -6.294, -2.67], [-3.777, -6.294, -1.78], [-3.777, -3.777, -1.78], [-6.294, -6.294, -1.78], [-6.294, -3.777, -1.78], [-1.259, -1.259, -1.78], [-3.777, -1.259, -1.78], [-3.777, -5.036, -0.89], [-3.777, -2.518, -0.89], [-6.294, -5.036, -0.89], [-1.259, -2.518, -0.89], [-1.259, 0.0, -0.89], [-3.777, 0.0, -0.89], [-2.518, -7.553, 0.0], [-2.518, -5.036, 0.0], [-5.036, -7.553, 0.0], [-5.036, -5.036, 0.0], [-5.036, -2.518, 0.0], [-2.518, -2.518, 0.0], [-2.518, -6.294, 0.89], [-2.518, -3.777, 0.89], [-5.036, -6.294, 0.89], [-5.036, -3.777, 0.89], [-5.036, -1.259, 0.89], [-2.518, -1.259, 0.89], [-3.777, -1.259, 1.78], [-6.294, -6.294, 1.78], [-1.259, -1.259, 1.78], [-3.777, -6.294, 1.78], [-3.777, -3.777, 1.78], [-1.259, -3.777, 1.78], [-6.294, -7.553, 2.67], [-6.294, -5.036, 2.67], [-3.777, -7.553, 2.67], [-3.777, -5.036, 2.67], [-3.777, -2.518, 2.67], [-1.259, -2.518, 2.67], [-2.518, -2.518, 3.561], [-5.036, -7.553, 3.561], [-5.036, -2.518, 3.561], [-2.518, -7.553, 3.561], [-2.518, -5.036, 3.561], [-5.036, -5.036, 3.561], [-5.035, -1.26, 4.447], [-2.516, -1.257, 4.443], [-2.516, -6.288, 4.447], [-5.032, -6.294, 4.448], [-2.518, -3.781, 4.453], [-5.034, -3.779, 4.447], [-1.258, -1.259, 5.33], [-1.254, -3.788, 5.339], [-3.774, -1.256, 5.333], [-6.294, -6.286, 5.336], [-3.774, -6.286, 5.334], [-3.779, -3.787, 5.343], [-1.258, -2.527, 6.211], [-3.78, -2.524, 6.21], [-3.764, -7.546, 6.207], [-6.291, -7.538, 6.216], [-3.775, -5.042, 6.25], [-6.293, -5.036, 6.252], [-2.522, -2.504, 7.09], [-2.5, -0.015, 7.093], [-5.038, -2.485, 7.116], [0.002, -0.022, 7.117], [-5.03, -5.041, 7.143], [-2.519, -5.033, 7.15], [-2.511, -1.266, 7.86], [-5.038, -1.246, 7.916], [-2.542, -3.754, 7.972], [-5.046, -3.756, 7.97], [-4.999, -6.317, 7.98], [-2.493, -6.308, 7.984], [-1.277, -3.776, 9.534], [-6.25, -6.467, 9.548], [-3.816, -3.603, 9.575], [-3.753, -6.304, 9.588], [-2.501, -1.41, 9.766], [-5.038, -1.139, 9.911], [-5.212, -5.087, 11.574], [-1.116, -2.586, 11.771], [-1.859, -0.086, 11.774], [-2.726, -4.521, 11.937], [-3.635, -1.979, 12.025], [-6.939, -7.007, 12.044], [-3.745, -6.096, 13.774], [-4.614, -3.611, 13.762], [-0.441, -1.075, 13.797], [-6.306, -5.458, 14.068], [-2.14, -2.966, 14.106], [-2.987, -0.416, 14.098], [-7.336, -7.074, 15.842], [-3.136, -4.573, 15.859], [-3.972, -2.054, 15.857], [-4.856, -6.426, 16.183], [-5.692, -3.906, 16.181], [-1.493, -1.406, 16.198], [-3.323, -0.51, 17.941], [-6.688, -5.514, 17.934], [-2.522, -3.022, 17.971], [-3.354, -7.404, 18.245], [-4.214, -4.869, 18.279], [-5.083, -2.383, 18.268]]}, "structure_relaxed_in_r2scan": {"lattice_angstrom": [[-5.035, 0.0, 0.0], [-2.518, -7.553, 0.0], [-0.05, 1.631, 32.955]], "species": ["Ru", "Ru", "Ru", "Ru", "Ru", "Ru", "Ru", "Ru", "Ru", "Ru", "Ru", "Ru", "N", "N", "N", "N", "N", "N", "C", "C", "C", "C", "C", "C", "C", "C", "C", "C", "C", "C", "C", "C", "C", "C", "C", "C", "C", "C", "C", "C", "C", "C", "C", "C", "C", "C", "C", "C", "C", "C", "C", "C", "C", "C", "C", "C", "C", "C", "C", "C", "C", "C", "C", "C", "C", "C", "C", "C", "C", "C", "C", "C", "C", "C", "C", "C", "C", "C", "C", "C", "C", "C", "C", "C", "C", "C", "C", "C", "C", "C", "C", "C", "C", "C", "C", "C", "C", "C", "C", "C", "C", "C", "C", "C", "C", "C", "C", "C", "C", "C", "C", "C", "C", "C", "C", "C", "C", "C", "C", "C", "C", "C", "C", "C", "C", "C", "N", "N", "N", "N", "N", "N", "Ru", "Ru", "Ru", "Ru", "Ru", "Ru", "Ru", "Ru", "Ru", "Ru", "Ru", "Ru", "Ru", "Ru", "Ru", "Ru", "Ru", "Ru", "Ru", "Ru", "Ru", "Ru", "Ru", "Ru", "Ru", "Ru", "Ru", "Ru", "Ru", "Ru"], "cartesian_positions_angstrom": [[-1.83, -3.098, -12.939], [-2.627, -0.549, -12.932], [-6.04, -5.569, -12.864], [-4.361, -2.444, -12.676], [-2.625, -7.496, -12.675], [-3.528, -4.991, -12.522], [-1.261, -1.39, -10.837], [-3.764, -1.07, -10.682], [-5.061, -3.793, -10.554], [-4.972, -6.469, -10.523], [-2.566, -3.566, -10.478], [-2.484, -6.295, -10.461], [-1.28, -3.764, -8.89], [-3.815, -3.764, -8.886], [-3.754, -6.308, -8.877], [-6.258, -6.311, -8.88], [-1.254, -1.271, -8.816], [-3.777, -1.252, -8.757], [-6.29, -5.032, -8.042], [-3.784, -5.034, -8.034], [-1.248, -0.024, -8.024], [-1.263, -2.505, -8.02], [-3.792, -2.505, -8.004], [-3.769, -0.013, -7.992], [-2.52, -5.038, -7.145], [-5.038, -5.036, -7.135], [-2.521, -2.526, -7.119], [-5.027, -7.55, -7.113], [-5.034, 0.006, -7.112], [-5.042, -2.518, -7.11], [-2.517, -3.781, -6.242], [-2.517, -1.262, -6.227], [-2.52, -6.291, -6.236], [-5.037, -3.777, -6.237], [-5.034, -6.294, -6.234], [-5.037, -1.257, -6.224], [-3.776, -6.287, -5.341], [-3.776, -3.781, -5.346], [-1.26, -3.782, -5.345], [-3.776, -1.26, -5.335], [-1.259, -1.26, -5.334], [-6.296, -6.29, -5.342], [-1.259, -2.522, -4.452], [-3.777, -7.55, -4.452], [-6.294, -5.034, -4.452], [-3.777, 0.002, -4.452], [-3.777, -5.033, -4.451], [-3.776, -2.522, -4.452], [-5.036, -5.036, -3.561], [-5.036, -2.518, -3.561], [-2.518, -5.036, -3.561], [-2.518, -2.518, -3.561], [-2.518, 0.0, -3.561], [0.0, 0.0, -3.561], [-5.036, -3.777, -2.67], [-5.036, -1.259, -2.67], [-2.518, -3.777, -2.67], [-2.518, -1.259, -2.67], [-5.036, -6.294, -2.67], [-2.518, -6.294, -2.67], [-3.777, -6.294, -1.78], [-3.777, -3.777, -1.78], [-6.294, -6.294, -1.78], [-6.294, -3.777, -1.78], [-1.259, -1.259, -1.78], [-3.777, -1.259, -1.78], [-3.777, -5.036, -0.89], [-3.777, -2.518, -0.89], [-6.294, -5.036, -0.89], [-1.259, -2.518, -0.89], [-1.259, 0.0, -0.89], [-3.777, 0.0, -0.89], [-2.518, -7.553, 0.0], [-2.518, -5.036, 0.0], [-5.036, -7.553, 0.0], [-5.036, -5.036, 0.0], [-5.036, -2.518, 0.0], [-2.518, -2.518, 0.0], [-2.518, -6.294, 0.89], [-2.518, -3.777, 0.89], [-5.036, -6.294, 0.89], [-5.036, -3.777, 0.89], [-5.036, -1.259, 0.89], [-2.518, -1.259, 0.89], [-3.777, -1.259, 1.78], [-6.294, -6.294, 1.78], [-1.259, -1.259, 1.78], [-3.777, -6.294, 1.78], [-3.777, -3.777, 1.78], [-1.259, -3.777, 1.78], [-6.294, -7.553, 2.67], [-6.294, -5.036, 2.67], [-3.777, -7.553, 2.67], [-3.777, -5.036, 2.67], [-3.777, -2.518, 2.67], [-1.259, -2.518, 2.67], [-2.518, -2.518, 3.561], [-5.036, -7.553, 3.561], [-5.036, -2.518, 3.561], [-2.518, -7.553, 3.561], [-2.518, -5.036, 3.561], [-5.036, -5.036, 3.561], [-5.034, -1.258, 4.447], [-2.518, -1.258, 4.449], [-2.517, -6.29, 4.451], [-5.037, -6.29, 4.451], [-2.517, -3.781, 4.453], [-5.036, -3.782, 4.452], [-1.256, -1.255, 5.336], [-1.257, -3.778, 5.347], [-3.778, -1.257, 5.341], [-6.296, -6.293, 5.346], [-3.776, -6.295, 5.341], [-3.778, -3.783, 5.346], [-1.259, -2.521, 6.219], [-3.783, -2.525, 6.221], [-3.769, -7.547, 6.223], [-6.291, -7.543, 6.229], [-3.779, -5.043, 6.247], [-6.296, -5.036, 6.249], [-2.525, -2.506, 7.101], [-2.502, -0.016, 7.115], [-5.045, -2.496, 7.132], [0.005, -0.016, 7.132], [-5.035, -5.036, 7.144], [-2.523, -5.04, 7.152], [-2.516, -1.269, 7.868], [-5.039, -1.251, 7.925], [-2.553, -3.761, 7.989], [-5.058, -3.764, 7.988], [-4.998, -6.307, 7.993], [-2.499, -6.309, 7.999], [-1.293, -3.78, 9.571], [-6.246, -6.507, 9.586], [-3.84, -3.604, 9.633], [-3.752, -6.28, 9.663], [-2.53, -1.451, 9.792], [-5.033, -1.13, 9.946], [-5.283, -5.084, 11.631], [-1.151, -2.579, 11.784], [-1.932, -0.078, 11.784], [-2.771, -4.506, 11.972], [-3.666, -1.973, 12.041], [-6.98, -6.977, 12.048], [-3.779, -6.081, 13.775], [-4.626, -3.593, 13.778], [-0.46, -1.052, 13.804], [-6.335, -5.44, 14.098], [-2.156, -2.946, 14.122], [-3.01, -0.405, 14.113], [-7.35, -7.065, 15.864], [-3.154, -4.551, 15.881], [-3.986, -2.033, 15.871], [-4.874, -6.411, 16.193], [-5.706, -3.893, 16.182], [-1.511, -1.379, 16.2], [-3.333, -0.486, 17.951], [-6.705, -5.498, 17.942], [-2.526, -3.004, 17.966], [-3.365, -7.393, 18.259], [-4.235, -4.852, 18.286], [-5.081, -2.363, 18.289]]}}, {"contact_face": "(10-11)", "contact_strains_percent": [0.6, -4.1], "area_angstrom2": 50.7, "formula": "C144N16Ru56", "electron_barrier_eV": 2.81, "hole_barrier_eV": 2.49, "interface_energy_J_per_m2": 4.0, "k_mesh": [6, 4, 1], "largest_force_eV_per_angstrom": 0.311, "relaxation_settled": true, "thickest_mixed_layer_angstrom": 0.0, "contact_atoms": 56, "contact_atoms_over_3.6_angstrom_from_the_semiconductors": 40, "structure_from_the_learned_potential": {"lattice_angstrom": [[-5.035, 0.0, 0.0], [-2.518, -10.071, 0.0], [-1.555, -3.517, 32.847]], "species": ["Ru", "Ru", "Ru", "Ru", "Ru", "Ru", "Ru", "Ru", "Ru", "Ru", "Ru", "Ru", "Ru", "Ru", "Ru", "Ru", "N", "N", "N", "N", "N", "N", "N", "N", "C", "C", "C", "C", "C", "C", "C", "C", "C", "C", "C", "C", "C", "C", "C", "C", "C", "C", "C", "C", "C", "C", "C", "C", "C", "C", "C", "C", "C", "C", "C", "C", "C", "C", "C", "C", "C", "C", "C", "C", "C", "C", "C", "C", "C", "C", "C", "C", "C", "C", "C", "C", "C", "C", "C", "C", "C", "C", "C", "C", "C", "C", "C", "C", "C", "C", "C", "C", "C", "C", "C", "C", "C", "C", "C", "C", "C", "C", "C", "C", "C", "C", "C", "C", "C", "C", "C", "C", "C", "C", "C", "C", "C", "C", "C", "C", "C", "C", "C", "C", "C", "C", "C", "C", "C", "C", "C", "C", "C", "C", "C", "C", "C", "C", "C", "C", "C", "C", "C", "C", "C", "C", "C", "C", "C", "C", "C", "C", "C", "C", "C", "C", "C", "C", "C", "C", "C", "C", "C", "C", "C", "C", "C", "C", "N", "N", "N", "N", "N", "N", "N", "N", "Ru", "Ru", "Ru", "Ru", "Ru", "Ru", "Ru", "Ru", "Ru", "Ru", "Ru", "Ru", "Ru", "Ru", "Ru", "Ru", "Ru", "Ru", "Ru", "Ru", "Ru", "Ru", "Ru", "Ru", "Ru", "Ru", "Ru", "Ru", "Ru", "Ru", "Ru", "Ru", "Ru", "Ru", "Ru", "Ru", "Ru", "Ru", "Ru", "Ru"], "cartesian_positions_angstrom": [[-4.566, -5.548, -12.918], [-5.208, -3.04, -12.914], [-3.961, -8.082, -12.824], [-0.878, -0.524, -12.797], [-2.072, -4.9, -12.672], [-2.66, -2.404, -12.66], [-5.93, -9.976, -12.486], [-6.43, -7.412, -12.465], [-3.78, -3.891, -10.802], [-1.272, -3.67, -10.658], [-2.521, -8.9, -10.538], [-5.027, -8.73, -10.456], [-4.979, -1.485, -10.45], [-2.544, -6.198, -10.445], [-5.08, -6.138, -10.43], [-2.48, -1.303, -10.409], [-3.767, -8.835, -8.888], [-6.308, -8.814, -8.89], [-3.794, -6.269, -8.862], [-3.754, -1.292, -8.857], [-1.216, -1.297, -8.857], [-6.318, -6.262, -8.856], [-3.779, -3.796, -8.798], [-1.257, -3.778, -8.747], [-3.788, -7.555, -8.046], [-6.318, -7.551, -8.039], [-1.248, -0.021, -8.032], [-3.779, -0.012, -8.032], [-3.772, -2.559, -8.002], [-3.784, -5.018, -7.991], [-1.27, -5.02, -7.976], [-1.251, -2.543, -7.976], [-5.046, -7.55, -7.147], [-2.52, -0.011, -7.138], [-7.555, -10.077, -7.13], [-2.531, -7.545, -7.144], [-5.04, -5.049, -7.092], [-5.03, -2.52, -7.096], [-2.519, -2.517, -7.101], [-2.521, -5.042, -7.094], [-5.038, -8.813, -6.254], [-2.518, -8.807, -6.251], [-5.038, -6.304, -6.224], [-5.028, -1.261, -6.221], [-2.523, -6.301, -6.224], [-5.033, -3.781, -6.22], [-2.517, -1.263, -6.223], [-2.519, -3.782, -6.223], [-6.297, -8.81, -5.355], [-3.778, -8.805, -5.358], [-6.296, -6.305, -5.336], [-3.78, -6.294, -5.336], [-1.26, -1.25, -5.332], [-1.26, -3.78, -5.339], [-3.774, -3.778, -5.337], [-3.774, -1.254, -5.33], [-3.775, -10.058, -4.453], [-6.293, -7.56, -4.449], [-1.259, -2.523, -4.453], [-1.258, -5.037, -4.452], [-3.778, -5.031, -4.447], [-6.295, -10.064, -4.453], [-3.777, -7.552, -4.453], [-3.778, -2.524, -4.448], [-5.036, -10.071, -3.561], [-5.036, -7.553, -3.561], [-5.036, -5.036, -3.561], [-2.518, -10.071, -3.561], [-2.518, -7.553, -3.561], [-2.518, -5.036, -3.561], [-2.518, -2.518, -3.561], [-5.036, -2.518, -3.561], [-5.036, -8.812, -2.67], [-5.036, -6.294, -2.67], [-5.036, -3.777, -2.67], [-2.518, -8.812, -2.67], [-2.518, -6.294, -2.67], [-2.518, -3.777, -2.67], [-2.518, -1.259, -2.67], [-5.036, -1.259, -2.67], [-1.259, -1.259, -1.78], [-3.777, -8.812, -1.78], [-3.777, -6.294, -1.78], [-3.777, -1.259, -1.78], [-6.294, -8.812, -1.78], [-6.294, -6.294, -1.78], [-1.259, -3.777, -1.78], [-3.777, -3.777, -1.78], [-3.777, -10.071, -0.89], [-3.777, -7.553, -0.89], [-3.777, -5.036, -0.89], [-3.777, 0.0, -0.89], [-6.294, -7.553, -0.89], [-6.294, -5.036, -0.89], [-1.259, -2.518, -0.89], [-3.777, -2.518, -0.89], [-5.036, -2.518, 0.0], [-2.518, -10.071, 0.0], [-2.518, -7.553, 0.0], [-2.518, -2.518, 0.0], [-5.036, -10.071, 0.0], [-5.036, -7.553, 0.0], [-5.036, -5.036, 0.0], [-2.518, -5.036, 0.0], [-5.036, -1.259, 0.89], [-2.518, -8.812, 0.89], [-2.518, -6.294, 0.89], [-2.518, -1.259, 0.89], [-5.036, -8.812, 0.89], [-5.036, -6.294, 0.89], [-5.036, -3.777, 0.89], [-2.518, -3.777, 0.89], [-3.777, -3.777, 1.78], [-3.777, -1.259, 1.78], [-6.294, -8.812, 1.78], [-1.259, -3.777, 1.78], [-1.259, -1.259, 1.78], [-3.777, -8.812, 1.78], [-3.777, -6.294, 1.78], [-6.294, -6.294, 1.78], [-3.777, -2.518, 2.67], [-6.294, -10.071, 2.67], [-6.294, -7.553, 2.67], [-1.259, -2.518, 2.67], [-3.777, -10.071, 2.67], [-3.777, -7.553, 2.67], [-3.777, -5.036, 2.67], [-1.259, -5.036, 2.67], [-2.518, -5.036, 3.561], [-2.518, -2.518, 3.561], [-5.036, -10.071, 3.561], [-5.036, -5.036, 3.561], [-5.036, -2.518, 3.561], [-2.518, -10.071, 3.561], [-2.518, -7.553, 3.561], [-5.036, -7.553, 3.561], [-5.035, -6.294, 4.44], [-2.522, -6.295, 4.442], [-5.03, -3.773, 4.449], [-5.04, -8.817, 4.447], [-2.518, -8.815, 4.449], [-2.514, -3.771, 4.448], [-5.035, -1.26, 4.455], [-2.516, -1.259, 4.46], [-3.778, -6.296, 5.329], [-6.295, -8.822, 5.341], [-6.294, -6.3, 5.326], [-1.251, -3.776, 5.338], [-3.772, -3.767, 5.343], [-3.782, -8.818, 5.338], [-3.778, -1.259, 5.352], [-1.256, -1.262, 5.35], [-3.773, -5.03, 6.207], [-6.296, -7.564, 6.203], [-3.786, -7.558, 6.204], [-6.287, -5.038, 6.2], [-1.252, -2.522, 6.241], [-3.789, -10.07, 6.242], [-3.768, -2.514, 6.25], [-6.3, -10.07, 6.252], [-2.525, -7.545, 7.08], [-2.506, -5.069, 7.088], [-5.031, -5.063, 7.105], [-5.043, -7.53, 7.113], [-2.499, -2.529, 7.14], [-5.027, -2.532, 7.143], [-2.525, 0.001, 7.141], [-2.54, -10.067, 7.14], [-2.518, -6.313, 7.857], [-5.035, -6.288, 7.907], [-2.486, -3.816, 7.962], [-2.564, -8.789, 7.965], [-5.02, -3.807, 7.971], [-5.056, -8.795, 7.97], [-5.05, -1.256, 7.992], [-2.508, -1.267, 7.994], [-6.337, -8.776, 9.517], [-3.733, -3.935, 9.537], [-1.235, -3.876, 9.554], [-3.837, -8.599, 9.563], [-3.785, -1.345, 9.562], [-1.257, -1.179, 9.64], [-2.499, -6.408, 9.767], [-5.027, -6.182, 9.909], [-2.377, -2.661, 11.572], [-2.873, -0.096, 11.593], [-6.146, -7.669, 11.766], [-1.696, -5.171, 11.78], [-2.893, -9.548, 11.906], [-4.846, -1.99, 11.931], [-3.6, -7.032, 12.023], [-4.239, -4.524, 12.026], [-4.7, -8.694, 13.74], [-5.356, -6.152, 13.777], [-1.547, -1.119, 13.692], [-0.933, -3.618, 13.751], [-2.178, -8.016, 14.08], [-2.828, -5.478, 14.081], [-4.056, -0.465, 13.992], [-3.442, -2.962, 14.038], [-3.287, -9.669, 15.804], [-3.926, -7.139, 15.816], [-5.182, -2.094, 15.819], [-4.57, -4.6, 15.821], [-5.791, -8.989, 16.132], [-6.435, -6.45, 16.139], [-2.66, -1.424, 16.135], [-2.039, -3.919, 16.15], [-4.401, -0.557, 17.915], [-2.495, -8.111, 17.874], [-3.786, -3.053, 17.962], [-3.147, -5.573, 17.873], [-4.392, -9.97, 18.204], [-5.004, -7.437, 18.18], [-1.258, -2.399, 18.262], [-5.66, -4.895, 18.215]]}, "structure_relaxed_in_r2scan": {"lattice_angstrom": [[-5.035, 0.0, 0.0], [-2.518, -10.071, 0.0], [-1.587, -3.456, 32.87]], "species": ["Ru", "Ru", "Ru", "Ru", "Ru", "Ru", "Ru", "Ru", "Ru", "Ru", "Ru", "Ru", "Ru", "Ru", "Ru", "Ru", "N", "N", "N", "N", "N", "N", "N", "N", "C", "C", "C", "C", "C", "C", "C", "C", "C", "C", "C", "C", "C", "C", "C", "C", "C", "C", "C", "C", "C", "C", "C", "C", "C", "C", "C", "C", "C", "C", "C", "C", "C", "C", "C", "C", "C", "C", "C", "C", "C", "C", "C", "C", "C", "C", "C", "C", "C", "C", "C", "C", "C", "C", "C", "C", "C", "C", "C", "C", "C", "C", "C", "C", "C", "C", "C", "C", "C", "C", "C", "C", "C", "C", "C", "C", "C", "C", "C", "C", "C", "C", "C", "C", "C", "C", "C", "C", "C", "C", "C", "C", "C", "C", "C", "C", "C", "C", "C", "C", "C", "C", "C", "C", "C", "C", "C", "C", "C", "C", "C", "C", "C", "C", "C", "C", "C", "C", "C", "C", "C", "C", "C", "C", "C", "C", "C", "C", "C", "C", "C", "C", "C", "C", "C", "C", "C", "C", "C", "C", "C", "C", "C", "C", "N", "N", "N", "N", "N", "N", "N", "N", "Ru", "Ru", "Ru", "Ru", "Ru", "Ru", "Ru", "Ru", "Ru", "Ru", "Ru", "Ru", "Ru", "Ru", "Ru", "Ru", "Ru", "Ru", "Ru", "Ru", "Ru", "Ru", "Ru", "Ru", "Ru", "Ru", "Ru", "Ru", "Ru", "Ru", "Ru", "Ru", "Ru", "Ru", "Ru", "Ru", "Ru", "Ru", "Ru", "Ru"], "cartesian_positions_angstrom": [[-4.526, -5.6, -12.909], [-5.176, -3.07, -12.915], [-3.952, -8.135, -12.869], [-0.818, -0.552, -12.828], [-2.015, -4.914, -12.687], [-2.62, -2.42, -12.67], [-5.871, -9.992, -12.523], [-6.401, -7.43, -12.506], [-3.779, -3.906, -10.834], [-1.27, -3.625, -10.681], [-2.548, -8.888, -10.628], [-4.982, -8.713, -10.499], [-4.976, -1.464, -10.482], [-2.54, -6.188, -10.488], [-5.076, -6.113, -10.441], [-2.488, -1.305, -10.426], [-3.758, -8.813, -8.883], [-6.292, -8.799, -8.899], [-3.801, -6.275, -8.861], [-3.746, -1.278, -8.858], [-1.216, -1.284, -8.86], [-6.329, -6.257, -8.864], [-3.779, -3.787, -8.8], [-1.264, -3.77, -8.742], [-3.778, -7.548, -8.029], [-6.31, -7.546, -8.037], [-1.241, 0.001, -8.036], [-3.763, 0.009, -8.04], [-3.765, -2.545, -8.007], [-3.788, -5.016, -8.002], [-1.276, -5.014, -7.979], [-1.25, -2.534, -7.976], [-5.043, -7.549, -7.139], [-2.508, -0.004, -7.139], [-7.54, -10.074, -7.14], [-2.52, -7.55, -7.129], [-5.041, -5.04, -7.1], [-5.024, -2.506, -7.1], [-2.514, -2.511, -7.097], [-2.534, -5.035, -7.096], [-5.035, -8.81, -6.25], [-2.517, -8.816, -6.246], [-5.038, -6.295, -6.228], [-5.029, -1.251, -6.224], [-2.524, -6.293, -6.228], [-5.034, -3.774, -6.223], [-2.516, -1.254, -6.228], [-2.52, -3.774, -6.217], [-6.292, -8.807, -5.349], [-3.777, -8.815, -5.35], [-6.298, -6.3, -5.34], [-3.778, -6.3, -5.337], [-1.257, -1.257, -5.337], [-1.256, -3.776, -5.337], [-3.779, -3.774, -5.333], [-3.772, -1.252, -5.336], [-3.777, -10.071, -4.451], [-6.294, -7.551, -4.449], [-1.259, -2.52, -4.447], [-1.259, -5.035, -4.45], [-3.777, -5.035, -4.449], [-6.295, -10.066, -4.452], [-3.778, -7.557, -4.452], [-3.777, -2.515, -4.447], [-5.036, -10.071, -3.561], [-5.036, -7.553, -3.561], [-5.036, -5.036, -3.561], [-2.518, -10.071, -3.561], [-2.518, -7.553, -3.561], [-2.518, -5.036, -3.561], [-2.518, -2.518, -3.561], [-5.036, -2.518, -3.561], [-5.036, -8.812, -2.67], [-5.036, -6.294, -2.67], [-5.036, -3.777, -2.67], [-2.518, -8.812, -2.67], [-2.518, -6.294, -2.67], [-2.518, -3.777, -2.67], [-2.518, -1.259, -2.67], [-5.036, -1.259, -2.67], [-1.259, -1.259, -1.78], [-3.777, -8.812, -1.78], [-3.777, -6.294, -1.78], [-3.777, -1.259, -1.78], [-6.294, -8.812, -1.78], [-6.294, -6.294, -1.78], [-1.259, -3.777, -1.78], [-3.777, -3.777, -1.78], [-3.777, -10.071, -0.89], [-3.777, -7.553, -0.89], [-3.777, -5.036, -0.89], [-3.777, 0.0, -0.89], [-6.294, -7.553, -0.89], [-6.294, -5.036, -0.89], [-1.259, -2.518, -0.89], [-3.777, -2.518, -0.89], [-5.036, -2.518, 0.0], [-2.518, -10.071, 0.0], [-2.518, -7.553, 0.0], [-2.518, -2.518, 0.0], [-5.036, -10.071, 0.0], [-5.036, -7.553, 0.0], [-5.036, -5.036, 0.0], [-2.518, -5.036, 0.0], [-5.036, -1.259, 0.89], [-2.518, -8.812, 0.89], [-2.518, -6.294, 0.89], [-2.518, -1.259, 0.89], [-5.036, -8.812, 0.89], [-5.036, -6.294, 0.89], [-5.036, -3.777, 0.89], [-2.518, -3.777, 0.89], [-3.777, -3.777, 1.78], [-3.777, -1.259, 1.78], [-6.294, -8.812, 1.78], [-1.259, -3.777, 1.78], [-1.259, -1.259, 1.78], [-3.777, -8.812, 1.78], [-3.777, -6.294, 1.78], [-6.294, -6.294, 1.78], [-3.777, -2.518, 2.67], [-6.294, -10.071, 2.67], [-6.294, -7.553, 2.67], [-1.259, -2.518, 2.67], [-3.777, -10.071, 2.67], [-3.777, -7.553, 2.67], [-3.777, -5.036, 2.67], [-1.259, -5.036, 2.67], [-2.518, -5.036, 3.561], [-2.518, -2.518, 3.561], [-5.036, -10.071, 3.561], [-5.036, -5.036, 3.561], [-5.036, -2.518, 3.561], [-2.518, -10.071, 3.561], [-2.518, -7.553, 3.561], [-5.036, -7.553, 3.561], [-5.036, -6.294, 4.442], [-2.517, -6.295, 4.444], [-5.034, -3.772, 4.45], [-5.037, -8.818, 4.447], [-2.522, -8.816, 4.451], [-2.516, -3.772, 4.449], [-5.036, -1.26, 4.458], [-2.517, -1.259, 4.458], [-3.778, -6.293, 5.326], [-6.294, -8.814, 5.335], [-6.291, -6.298, 5.327], [-1.256, -3.775, 5.336], [-3.772, -3.769, 5.338], [-3.785, -8.811, 5.338], [-3.776, -1.254, 5.351], [-1.259, -1.257, 5.352], [-3.772, -5.027, 6.207], [-6.299, -7.56, 6.21], [-3.785, -7.555, 6.213], [-6.28, -5.035, 6.206], [-1.251, -2.52, 6.238], [-3.787, -10.068, 6.241], [-3.771, -2.513, 6.244], [-6.301, -10.066, 6.246], [-2.526, -7.528, 7.09], [-2.503, -5.049, 7.09], [-5.023, -5.049, 7.11], [-5.046, -7.52, 7.117], [-2.501, -2.518, 7.138], [-5.03, -2.522, 7.138], [-2.527, -0.003, 7.143], [-2.535, -10.067, 7.139], [-2.511, -6.292, 7.853], [-5.031, -6.278, 7.908], [-2.484, -3.805, 7.971], [-2.558, -8.783, 7.966], [-5.01, -3.793, 7.971], [-5.064, -8.789, 7.965], [-5.049, -1.253, 7.987], [-2.514, -1.267, 8.003], [-6.322, -8.768, 9.533], [-3.735, -3.955, 9.548], [-1.236, -3.886, 9.595], [-3.833, -8.607, 9.59], [-3.824, -1.357, 9.602], [-1.223, -1.186, 9.735], [-2.501, -6.446, 9.789], [-5.028, -6.167, 9.942], [-2.403, -2.648, 11.613], [-2.931, -0.086, 11.627], [-6.182, -7.659, 11.775], [-1.75, -5.165, 11.795], [-2.948, -9.527, 11.929], [-4.852, -1.946, 11.97], [-3.626, -7.01, 12.02], [-4.274, -4.481, 12.015], [-4.705, -8.66, 13.753], [-5.37, -6.122, 13.777], [-1.563, -1.09, 13.706], [-0.93, -3.588, 13.75], [-2.193, -7.993, 14.092], [-2.846, -5.459, 14.092], [-4.072, -0.44, 14.008], [-3.441, -2.941, 14.062], [-3.299, -9.643, 15.816], [-3.934, -7.115, 15.829], [-5.195, -2.072, 15.834], [-4.584, -4.581, 15.826], [-5.802, -8.958, 16.148], [-6.452, -6.424, 16.145], [-2.674, -1.395, 16.139], [-2.052, -3.895, 16.157], [-4.428, -0.526, 17.912], [-2.505, -8.079, 17.883], [-3.797, -3.027, 17.965], [-3.158, -5.545, 17.881], [-4.421, -9.949, 18.224], [-5.016, -7.416, 18.198], [-1.271, -2.376, 18.267], [-5.683, -4.878, 18.22]]}}], "run_times": ["structure search with the learned potential PET-MAD, 3 runs (162 to 216 atoms): 1,190 to 1,581 s each on 16 vCPUs (AMD EPYC).", "r²SCAN relaxation in our DFT code, 2 runs (162 to 216 atoms): 417 to 443 s each on 16 vCPUs (AMD EPYC, Intel Xeon).", "r²SCAN single point in our DFT code, 2 runs (162 to 216 atoms): 340 to 1,121 s each on 16 vCPUs (AMD EPYC)."]}